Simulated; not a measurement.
{"material": "ZrO2 with Y on 12.5% of the cation sites and compensating vacancies on 3.12% of the O sites, with the dopants filling adjacent cation planes in turn, normal to the polar phase's c axis, stress-free", "wanted": "its permittivity, stiffness and piezoelectric constants", "series": ["ZrO2 with 4 Y on cation sites and 2 anion vacancies, in a cell of 32 formula units, stress-free: the dopants' arrangement changes", "ZrO2 with 4 X on cation sites and 2 anion vacancies, in a cell of 32 formula units, with the dopants filling adjacent cation planes in turn, normal to the polar phase's c axis, stress-free: the element X changes", "ZrO2 with 2n Y on cation sites and n anion vacancies, in a cell of 32 formula units, with the dopants filling adjacent cation planes in turn, normal to the polar phase's c axis, stress-free: the number n changes"], "method": "Plane-wave PAW DFT in our DFT code, at 0 K, in a neutral periodic cell of 32 formula units, Zr28Y4O62, with a smooth cutoff centred at 570 eV (510 in HSE06). Structures were searched with the learned potential PET-MAD, and relaxed on the forces of r²SCAN+rVV10. Vacancies and guest anions are on the lowest sites that a search of each stress-free phase found. The search for the tetragonal phase leans against forms in which Hf and Zr lose their eighth bond, so such a form can lie lower. The cell's edges are relaxed and its angles held, but for the monoclinic one. Values in r²SCAN, PBEsol, LDA and HSE06 are each relaxed again in that functional, on its own lattice. Gaps are between the last filled and the first empty level on four k-points that include Γ, after a search for lower electronic states. Optical permittivities and Born charges are by perturbation theory, on k-points that our DFT code refines. The ions' harmonic response, the stiffness and the Berry phases are by finite differences on the k-point (¼, ¼, ¼), and in HSE06 on those four points.", "definitions": "Permittivities are relative and at fixed strain, stiffnesses are at fixed field, and piezoelectric constants are the proper ones. All are those of one domain, with no part from moving walls, hopping defects or a change of phase. Axes 1, 2 and 3 are x, y and z, which lie along or near each cell's a, b and c. In the polar phase a is the long axis, and c points along the polarisation as counted from the fluorite structure. The tetragonal phase has a cell like the fluorite's, and its fourfold axis is that of its largest shift, which is usually a. d33f is along c, with the plane across it clamped. A mean is a third of the trace. The effective polar frequency is that at which one vibration with all the Born charges' strength would give the ions' part of the permittivity. The shifts are means along axis 3, for a field or a strain along it, and linearity is tested only there. Coordinations are Hoppe's effective ones.", "known_errors": ["Mean errors of r²SCAN+rVV10 against measurements at room temperature, with marks that were set beforehand: monoclinic and polar fluorites' static permittivity, 17% on 4 values (mark 25%); bulk yttria-stabilised zirconia's static permittivity, 21% on 4 values (mark 20%) and 44% on 1 change with doping, which misses; doped tetragonal and cubic films' static permittivity, 41% on 6 values (mark 25%), which misses; yttria-stabilised zirconia's optical permittivity, 9% on 1 value (mark 10%).", "For HfO2 and its alloys alone, the sizes were off by these amounts: static permittivity −31 to +145% (8 values).", "For ZrO2 and its alloys alone, the sizes were off by these amounts: static permittivity −11 to +27% (6 values); optical permittivity +9% (1 value).", "Laboratories differ by up to about half on these permittivities. Stiffnesses, piezoelectric constants, strained films and uncompensated vacancies weren't checked against measurements.", "Against denser k-meshes, in one or two doped cells, the semilocal permittivities, stiffnesses and e33 moved by 0.2% at most, and the shears' e by under 2%, but the one k-point splits tetragonal HfO2's two equal principal values by up to 6%.", "In 16 polar cells VASP, along our DFT code's patterns of shifts, differed on average by 2.9% in the ions' part of ε33, 3.7% in e33 and 0.6% in C33.", "In 3 doped hafnias, the standard deviation between two or three quasi-random arrangements was 0 to 2% in the monoclinic phase's mean static permittivity, 1 to 5% in the polar one's, 18 to 39% in the tetragonal one's and 7 to 43% in e33.", "In 5 doped zirconias, the standard deviation between two or three quasi-random arrangements was 0 to 1% in the monoclinic phase's mean static permittivity, 1 to 10% in the polar one's, 2 to 7% in the tetragonal one's and 3 to 32% in e33."], "doubts": ["Some of these results are doubtful; see the notes after them."], "phases": {"polar orthorhombic (Pca2₁)": {"mean_static_permittivity": {"r²SCAN+rVV10": 33.0, "r²SCAN": 30.9, "PBEsol": 33.4, "HSE06": 28.8}, "static_permittivity_11_22_33": {"r²SCAN+rVV10": [22.4, 29.2, 47.4], "r²SCAN": [22.7, 30.2, 39.8], "PBEsol": [23.9, 31.1, 45.1], "HSE06": [22.0, 28.7, 35.8]}, "mean_optical_permittivity": {"r²SCAN+rVV10": 4.88, "r²SCAN": 4.86, "PBEsol": 5.32, "HSE06": 4.53}, "e33_C_per_m2": {"r²SCAN+rVV10": 0.82, "r²SCAN": 0.47, "PBEsol": 0.64, "HSE06": 0.42}, "e31_C_per_m2": {"r²SCAN+rVV10": 1.54, "r²SCAN": 0.4, "PBEsol": 1.33, "HSE06": 0.24}, "e32_C_per_m2": {"r²SCAN+rVV10": -1.17, "r²SCAN": -1.11, "PBEsol": -0.97, "HSE06": -0.92}, "e15_C_per_m2": {"r²SCAN+rVV10": 0.19, "r²SCAN": 0.09, "PBEsol": 0.19, "HSE06": 0.06}, "e24_C_per_m2": {"r²SCAN+rVV10": 1.0, "r²SCAN": 0.98, "PBEsol": 1.0, "HSE06": 0.88}, "d33_pm_per_V": {"r²SCAN+rVV10": 3.1, "r²SCAN": 2.4, "PBEsol": 2.4, "HSE06": 2.0}, "d31_pm_per_V": {"r²SCAN+rVV10": 7.7, "r²SCAN": 2.6, "PBEsol": 6.6, "HSE06": 1.7}, "d32_pm_per_V": {"r²SCAN+rVV10": -6.7, "r²SCAN": -4.5, "PBEsol": -5.6, "HSE06": -3.5}, "d15_pm_per_V": {"r²SCAN+rVV10": 3.8, "r²SCAN": 1.6, "PBEsol": 3.7, "HSE06": 1.2}, "d24_pm_per_V": {"r²SCAN+rVV10": 16.5, "r²SCAN": 16.1, "PBEsol": 17.3, "HSE06": 13.7}, "d33f_pm_per_V": {"r²SCAN+rVV10": 2.64, "r²SCAN": 1.54, "PBEsol": 2.16, "HSE06": 1.35}, "C11_C22_C33_GPa": {"r²SCAN+rVV10": [318, 408, 402], "r²SCAN": [311, 398, 395], "PBEsol": [310, 393, 387], "HSE06": [312, 409, 404]}, "C23_C13_C12_GPa": {"r²SCAN+rVV10": [137, 97, 131], "r²SCAN": [131, 93, 121], "PBEsol": [132, 97, 127], "HSE06": [130, 89, 117]}, "C44_C55_C66_GPa": {"r²SCAN+rVV10": [62, 58, 78], "r²SCAN": [62, 58, 76], "PBEsol": [59, 56, 75], "HSE06": [66, 58, 77]}, "Hill_bulk_and_shear_moduli_GPa": {"r²SCAN+rVV10": [203, 85], "r²SCAN": [196, 85], "PBEsol": [197, 82], "HSE06": [196, 87]}, "gap_eV": {"r²SCAN+rVV10": 4.08, "r²SCAN": 4.1, "PBEsol": 3.63, "HSE06": 5.24}, "lattice_constants_A": {"r²SCAN+rVV10": [5.233, 5.115, 5.142], "r²SCAN": [5.251, 5.124, 5.153], "PBEsol": [5.218, 5.102, 5.129], "HSE06": [5.234, 5.108, 5.138]}, "no_value": {"LDA": "It relaxed to a structure nearer to the cubic phase. It ended 0.21 Å rms from the pure cubic phase, with 0 atoms over 0.7 Å from its sites, and 14% of the way to the polar phase."}, "what_explains_them_in_r²SCAN+rVV10": {"volume_per_cation_site_A3": 34.4, "density_g_per_cm3": 5.885, "by_element": {"Y": {"coordination": 7.0, "bond_A": 2.301, "bader_charge_e": 2.25, "mean_born_charge_e": 4.01, "shift_against_O_pm_per_MV_per_cm": 7.75, "shift_against_O_pm_per_percent_of_strain": 0.25}, "Zr": {"coordination": 6.6, "bond_A": 2.144, "bader_charge_e": 2.68, "mean_born_charge_e": 5.32, "shift_against_O_pm_per_MV_per_cm": 9.37, "shift_against_O_pm_per_percent_of_strain": 0.31}, "O": {"coordination": 3.4, "bond_A": 2.157, "bader_charge_e": -1.36, "mean_born_charge_e": -2.66}}, "largest_shear_stress_that_the_held_shape_leaves_GPa": 0.9, "anions'_mean_polar_shift_A": 0.176, "vacancies'_and_guest_anions'_sites": [{"what": "anion vacancy", "bonded_sites": ["Zr", "Zr", "Zr"], "nearest_dopant_A": 3.5, "nearest_vacancy_A": 5.9}, {"what": "anion vacancy", "bonded_sites": ["Y", "Zr", "Zr"], "nearest_dopant_A": 2.0, "nearest_vacancy_A": 5.9}], "effective_polar_frequency_per_cm": 249, "ions'_part_of_the_permittivity_33": {"linear": 42.6, "between fields of ±1 MV/cm": 182.1}, "with_the_ions_clamped": {"e33_C_per_m2": 0.44, "C33_GPa": 434}, "ions'_part_of_e33_C_per_m2": {"linear": 0.38, "between strains of ±0.5%": 0.42}}}, "tetragonal (P4₂/nmc)": {"mean_static_permittivity": {"r²SCAN+rVV10": 32.8, "r²SCAN": 34.1, "PBEsol": 33.5, "LDA": 30.6, "HSE06": 32.7}, "static_permittivity's_principal_values": {"r²SCAN+rVV10": [30.4, 33.8, 34.2], "r²SCAN": [27.6, 35.0, 39.5], "PBEsol": [31.3, 33.6, 35.5], "LDA": [28.8, 30.9, 32.3], "HSE06": [26.8, 33.3, 37.9]}, "mean_optical_permittivity": {"r²SCAN+rVV10": 4.93, "r²SCAN": 4.9, "PBEsol": 5.37, "LDA": 5.37, "HSE06": 4.57}, "gap_eV": {"r²SCAN+rVV10": 4.45, "r²SCAN": 4.47, "PBEsol": 3.92, "LDA": 3.94, "HSE06": 5.64}, "lattice_constants_A": {"r²SCAN+rVV10": [5.153, 5.128, 5.142], "r²SCAN": [5.177, 5.14, 5.152], "PBEsol": [5.135, 5.115, 5.129], "LDA": [5.078, 5.078, 5.088], "HSE06": [5.16, 5.123, 5.135]}, "share_of_Hf_and_Zr_with_eight_bonds_of_those_that_vacancies_allow": {"r²SCAN+rVV10": 0.71, "r²SCAN": 0.62, "PBEsol": 0.71, "LDA": 0.81, "HSE06": 0.62}, "no_value": {"r²SCAN+rVV10": "It's unstable against some strain, so nothing that rests on its stiffness is given."}, "what_explains_them_in_r²SCAN+rVV10": {"volume_per_cation_site_A3": 33.97, "density_g_per_cm3": 5.96, "by_element": {"Y": {"coordination": 7.3, "bond_A": 2.316, "bader_charge_e": 2.26, "mean_born_charge_e": 4.01, "shift_against_O_pm_per_MV_per_cm": 0.94}, "Zr": {"coordination": 6.8, "bond_A": 2.155, "bader_charge_e": 2.69, "mean_born_charge_e": 5.37, "shift_against_O_pm_per_MV_per_cm": 1.1}, "O": {"coordination": 3.5, "bond_A": 2.171, "bader_charge_e": -1.36, "mean_born_charge_e": -2.68}}, "largest_shear_stress_that_the_held_shape_leaves_GPa": 0.2, "anions'_mean_tetragonal_shift_along_a_b_c_A": [0.14, 0.07, 0.07], "vacancies'_and_guest_anions'_sites": [{"what": "anion vacancy", "bonded_sites": ["Y", "Zr", "Zr", "Zr"], "nearest_dopant_A": 2.4, "nearest_vacancy_A": 5.7}, {"what": "anion vacancy", "bonded_sites": ["Y", "Zr", "Zr", "Zr"], "nearest_dopant_A": 2.1, "nearest_vacancy_A": 5.7}], "effective_polar_frequency_per_cm": 252, "ions'_part_of_the_permittivity_33": {"linear": 27.3, "between fields of ±1 MV/cm": 27.6}}}, "monoclinic (P2₁/c)": {"mean_static_permittivity": {"r²SCAN+rVV10": 18.8, "r²SCAN": 19.3, "PBEsol": 19.7, "LDA": 18.5, "HSE06": 18.6}, "static_permittivity's_principal_values": {"r²SCAN+rVV10": [16.0, 19.5, 21.0], "r²SCAN": [16.3, 20.0, 21.5], "PBEsol": [16.7, 20.3, 22.0], "LDA": [15.8, 19.1, 20.6], "HSE06": [16.0, 19.2, 20.7]}, "mean_optical_permittivity": {"r²SCAN+rVV10": 4.69, "r²SCAN": 4.66, "PBEsol": 5.09, "LDA": 5.09, "HSE06": 4.35}, "Hill_bulk_and_shear_moduli_GPa": {"r²SCAN+rVV10": [185, 85]}, "gap_eV": {"r²SCAN+rVV10": 3.97, "r²SCAN": 4.04, "PBEsol": 3.57, "LDA": 3.51, "HSE06": 5.19}, "lattice_constants_A": {"r²SCAN+rVV10": [5.337, 5.18, 5.239], "r²SCAN": [5.359, 5.197, 5.245], "PBEsol": [5.327, 5.173, 5.229], "LDA": [5.278, 5.133, 5.194], "HSE06": [5.346, 5.19, 5.224]}, "what_explains_them_in_r²SCAN+rVV10": {"angles_deg": [90.0, 90.0, 98.8], "volume_per_cation_site_A3": 35.79, "density_g_per_cm3": 5.657, "by_element": {"Y": {"coordination": 6.4, "bond_A": 2.251, "bader_charge_e": 2.23, "mean_born_charge_e": 3.95, "shift_against_O_pm_per_MV_per_cm": 0.56}, "Zr": {"coordination": 6.5, "bond_A": 2.138, "bader_charge_e": 2.67, "mean_born_charge_e": 5.21, "shift_against_O_pm_per_MV_per_cm": 0.57}, "O": {"coordination": 3.4, "bond_A": 2.149, "bader_charge_e": -1.35, "mean_born_charge_e": -2.61}}, "largest_shear_stress_that_the_held_shape_leaves_GPa": 0.9, "vacancies'_and_guest_anions'_sites": [{"what": "anion vacancy", "bonded_sites": ["Y", "Zr", "Zr"], "nearest_dopant_A": 2.1, "nearest_vacancy_A": 5.7}, {"what": "anion vacancy", "bonded_sites": ["Y", "Zr", "Zr"], "nearest_dopant_A": 2.1, "nearest_vacancy_A": 5.7}], "effective_polar_frequency_per_cm": 343, "ions'_part_of_the_permittivity_33": {"linear": 14.6, "between fields of ±1 MV/cm": 14.6}}}}, "changes": {"from": "ZrO2 with Y on 12.5% of the cation sites and compensating vacancies on 3.12% of the O sites, stress-free", "the polar phase's mean static permittivity": {"r²SCAN+rVV10": 7.2, "r²SCAN": 4.8, "PBEsol": 6.6, "HSE06": 3.8, "methods_agree_on_the_sign": "yes"}, "the polar phase's e33, in C/m²": {"r²SCAN+rVV10": 1.84, "r²SCAN": 1.31, "PBEsol": 1.61, "HSE06": 1.15, "methods_agree_on_the_sign": "yes"}, "the polar phase's d33 with its plane clamped, in pm/V": {"r²SCAN+rVV10": 5.34, "r²SCAN": 3.76, "PBEsol": 4.82, "HSE06": 3.24, "methods_agree_on_the_sign": "yes"}, "the tetragonal phase's mean static permittivity": {"r²SCAN+rVV10": -2.0, "r²SCAN": -1.3, "PBEsol": -5.3, "LDA": -1.6, "HSE06": -1.1, "methods_agree_on_the_sign": "yes"}, "the monoclinic phase's mean static permittivity": {"r²SCAN+rVV10": -0.5, "r²SCAN": -0.5, "PBEsol": -0.5, "LDA": -0.5, "HSE06": -0.4, "methods_agree_on_the_sign": "yes"}}, "r²SCAN+rVV10_structure_of_the_polar_phase": {"cell_A": [[10.466, 0.0, 0.0], [0.0, 10.229, 0.0], [0.0, 0.0, 10.283]], "fractional_positions": {"Y": "0.9993 0.9952 0.9966; 0.4949 0.4999 0.0023; 0.2559 0.7502 0.9952; 0.2457 0.2545 0.9862", "Zr": "0.9831 0.9922 0.5051; 0.0124 0.7550 0.7549; 0.0161 0.7540 0.2500; 0.9871 0.4872 0.0034; 0.9817 0.4930 0.5020; 0.0080 0.2547 0.7507; 0.0185 0.2485 0.2501; 0.7647 0.9873 0.7475; 0.7668 0.9952 0.2546; 0.7492 0.7541 0.9986; 0.7287 0.7547 0.4955; 0.7634 0.4892 0.7557; 0.7628 0.4925 0.2572; 0.7359 0.2565 0.0085; 0.7323 0.2554 0.5018; 0.5154 0.0018 0.9770; 0.4822 0.9945 0.4986; 0.5116 0.7554 0.7496; 0.5123 0.7812 0.2256; 0.4878 0.4836 0.5150; 0.5088 0.2576 0.7584; 0.5079 0.2648 0.2543; 0.2595 0.9916 0.7522; 0.2454 0.9905 0.2565; 0.2320 0.7576 0.5052; 0.2566 0.4978 0.7489; 0.2403 0.4939 0.2387; 0.2336 0.2607 0.5037", "O": "0.8681 0.8577 0.8688; 0.8825 0.8565 0.6235; 0.8587 0.8573 0.3759; 0.8887 0.8486 0.1263; 0.9150 0.5990 0.8406; 0.8143 0.5940 0.5795; 0.9177 0.5989 0.3368; 0.8237 0.5909 0.0855; 0.8619 0.3563 0.8800; 0.8815 0.3592 0.6265; 0.8570 0.3580 0.3782; 0.8886 0.3562 0.1287; 0.9048 0.1047 0.8247; 0.8170 0.0933 0.5758; 0.9291 0.0923 0.3333; 0.8298 0.1050 0.0919; 0.6264 0.8796 0.8659; 0.6324 0.8893 0.6165; 0.6090 0.8981 0.3667; 0.6469 0.9030 0.1169; 0.6650 0.6406 0.8307; 0.5654 0.6530 0.5789; 0.6476 0.6500 0.3262; 0.5784 0.6833 0.0676; 0.6202 0.3774 0.8741; 0.6303 0.3891 0.6292; 0.6078 0.3925 0.3811; 0.6413 0.3898 0.1327; 0.6514 0.1283 0.8526; 0.5688 0.1500 0.5904; 0.6742 0.1556 0.3338; 0.5594 0.1618 0.0880; 0.3829 0.8791 0.8665; 0.3826 0.8594 0.6194; 0.3596 0.8502 0.3672; 0.3934 0.9228 0.1206; 0.4017 0.6240 0.8457; 0.3244 0.5964 0.5809; 0.3631 0.6309 0.1591; 0.3685 0.3786 0.8627; 0.3846 0.3526 0.6234; 0.3574 0.3955 0.3780; 0.3786 0.3597 0.1315; 0.3975 0.1241 0.8641; 0.3208 0.0992 0.5903; 0.4152 0.1086 0.3357; 0.1256 0.8779 0.8691; 0.1315 0.8926 0.6248; 0.1099 0.8882 0.3783; 0.1438 0.8698 0.1358; 0.1570 0.6360 0.8386; 0.0687 0.6520 0.5874; 0.1740 0.6441 0.3507; 0.0922 0.6239 0.1064; 0.1102 0.3842 0.8709; 0.1331 0.3930 0.6218; 0.1035 0.3849 0.3727; 0.1285 0.3798 0.1221; 0.1499 0.1332 0.8360; 0.0679 0.1561 0.5828; 0.1741 0.1492 0.3523; 0.1278 0.1231 0.1187"}}, "notes_on_the_results": {"doubts": ["In every method the polar cell lies 40 to 41% of the way from the pure phase to the tetragonal phase, so its piezoelectric constants can be far from an undistorted one's.", "The polar phase's ions don't respond linearly to fields of ±1 MV/cm in r²SCAN+rVV10, so its linear values may hold only for much smaller ones.", "The methods disagree widely on the polar phase's e33, in C/m²: from 0.42 to 0.82.", "In r²SCAN+rVV10, r²SCAN, PBEsol and HSE06 the tetragonal cell has distorted with the cell's own period, and only 62 to 71% of the Hf and Zr that could have eight bonds keep them. That can halve its permittivity.", "In r²SCAN+rVV10 the tetragonal cell would deform if it were wholly free, so its permittivity is only that of a held cell. The other methods weren't tested for that.", "The tetragonal phase's atoms moved further after its cell was relaxed, which leaves a stress of 0.4 GPa in r²SCAN+rVV10 and 0.4 GPa in PBEsol."]}, "run_times": ["one phase's search with PET-MAD, and its r²SCAN+rVV10 relaxations in our DFT code, 6 runs (94 atoms): 1,098 to 8,134 s each on 4 vCPUs (AMD EPYC).", "r²SCAN+rVV10 relaxations and responses to fields and strains, for 3 phases, in our DFT code (94 atoms): 2,558 s on 16 vCPUs (AMD EPYC).", "the phases relaxed again in r²SCAN, in our DFT code, with steps from PET-MAD (94 atoms): 199 s on 8 vCPUs (AMD EPYC).", "r²SCAN relaxations and responses to fields and strains, for 3 phases, in our DFT code (94 atoms): 944 s on 16 vCPUs (AMD EPYC).", "the phases relaxed again in PBEsol, in our DFT code, with steps from PET-MAD (94 atoms): 88 s on 8 vCPUs (AMD EPYC).", "PBEsol relaxations and responses to fields and strains, for 3 phases, in our DFT code (94 atoms): 1,488 s on 16 vCPUs (AMD EPYC).", "the phases relaxed again in LDA, in our DFT code, with steps from PET-MAD (94 atoms): 295 s on 8 vCPUs (AMD EPYC).", "LDA relaxations and responses to fields and strains, for 2 phases, in our DFT code (94 atoms): 460 s on 16 vCPUs (AMD EPYC).", "HSE06 relaxations and responses to fields and strains, for 3 phases, in our DFT code (94 atoms): 311 s on one H200."]}